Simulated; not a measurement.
{"formula": "Ca3Pt3Zn", "space_group": "Cmcm", "property": "electric field gradients and quadrupole couplings", "method": {"name": "r²SCAN", "program": "dft", "known_error": "These runs use's own PAW data, which differ from the ground state's."}, "notes": ["The gradients are for atoms at rest. Vzz is the tensor's principal value of largest size. A coupling is the size of eQVzz/h, for the isotope's tabulated quadrupole moment Q (Stone, IAEA, INDC(NDS)-0833, 2021). A site's number counts its element's sites in the structure's order.", "Spin–orbit coupling is left out, which can move the gradients at and beside Pt. In our tests it moved some heavy elements' by next to nothing, and Bi's in Bi₂Se₃ by over half."], "caution": "Some of these results are doubtful; see the notes after them.", "structure": {"cell": {"a": 4.204, "b": 10.375, "c": 13.914}, "sites": [["Ca", "4c", 0, 0.0084, 0.25], ["Ca", "8f", 0, 0.2902, 0.105], ["Pt", "4c", 0, 0.7136, 0.25], ["Pt", "8f", 0, 0.4196, 0.5854], ["Zn", "4a", 0, 0, 0]], "relaxed_in": "r²SCAN", "starting_structure": "a calculated one from the Alexandria database"}, "values": {"sites": {"Ca1": {"Vzz_1e21_V_per_m2": 0.55, "asymmetry": 0.13, "isotope": "43Ca", "quadrupole_coupling_size_MHz": 0.545, "highest_NQR_line_MHz": 0.117}, "Ca2": {"Vzz_1e21_V_per_m2": 2.78, "asymmetry": 0.6, "isotope": "43Ca", "quadrupole_coupling_size_MHz": 2.75, "highest_NQR_line_MHz": 0.567}, "Pt1": {"Vzz_1e21_V_per_m2": -34.1, "asymmetry": 0.53, "Vzz_axis": "along c"}, "Pt2": {"Vzz_1e21_V_per_m2": -29.1, "asymmetry": 0.87, "Vzz_axis": "towards a neighbouring Pt"}, "Zn": {"Vzz_1e21_V_per_m2": 10.3, "asymmetry": 0.54, "isotope": "67Zn", "quadrupole_coupling_size_MHz": 30.3, "highest_NQR_line_MHz": 8.65}}}, "ground_state": {"method": "r²SCAN", "program": "dft", "energy_above_hull_meV_per_atom": 7, "magnetic_order": "none"}, "notes_on_the_results": {"notes": ["By Löwdin's projections in the DFT code, Pt1's d orbitals hold 9.17 electrons, and dxy + dx²−y² − (dxz + dyz)/2 − dz² is +0.10, with z along the axis of Vzz; Pt2's d orbitals hold 9.24 electrons, and dxy + dx²−y² − (dxz + dyz)/2 − dz² is +0.10, with z along the axis of Vzz. These counts move charge from anions to cations, so they compare only between sites with like neighbours, and to about 0.03 electron. A positive imbalance makes Vzz more positive, but uneven p orbitals, which aren't counted, often outweigh it.", "The gradient at Pt1 and Pt2 is what is left of large parts that cancel.", "At Ca1, Ca2 and Zn, a coarser mesh of k-points may change the gradient by up to a quarter, or by 0.04 × 10²¹ V/m² where it is small.", "We haven't compared a gradient at Pt1 and Pt2 with measurement, so the known error doesn't cover it.", "Where the asymmetry is near 1, Vzz's sign and axis say little."]}, "run_times": {"this_property": ["r²SCAN single point with electric field gradients (14 atoms, 648 k-points): 1.9 min on 4 vCPUs (Intel Xeon).", "r²SCAN single point with electric field gradients on a coarser k-mesh as a check (14 atoms, 288 k-points): 37 s on 4 vCPUs (Intel Xeon).", "r²SCAN single point (14 atoms, 288 k-points): 17 s on 16 vCPUs (AMD EPYC).", "Together these used 14 vCPU-minutes."]}}